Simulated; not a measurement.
{"formula": "Y3Al5O12", "space_group": "Ia-3d", "property": "a first look at the phonon spectrum and its stability", "method": {"name": "harmonic phonons in a learned potential, starting from the crystal as relaxed in r²SCAN", "program": "the learned potential PET-MAD", "settings": {"potential": "PET-MAD"}, "run_in": "PET-MAD", "by_quantity": ["standard entropy: PET-MAD, harmonic, on a structure that the potential relaxed and DFT didn't, at 298 K", "heat capacity: PET-MAD, harmonic, at constant volume, on a structure that the potential relaxed and DFT didn't, at 298 K", "highest phonon at Γ without LO–TO splitting: PET-MAD, harmonic, on a structure that the potential relaxed and DFT didn't"], "in_general": "The potential, and not DFT, relaxes the crystal. Force constants come from moving each atom in a supercell. A potential has no electric fields or spins, so the LO–TO splitting is missing. In PET-MAD, 14 of 217 non-magnetic crystals known at room temperature have imaginary modes, and nine in ten of the stable ones' entropies lie within 8% of measured ones (CRC Handbook; Robie and Hemingway, 1995). The potential gives the forces, and no DFT is run. Our own scripts relax the crystal, and find the force constants and frequencies at the calculated wavevectors. phonopy interpolates, and the scripts sum over its modes."}, "notes": ["Harmonic phonons in the learned potential PET-MAD, which learned r²SCAN, from moving each atom in a supercell at least 12 Å across. The potential itself relaxed the crystal, to 10.82 Å³ per atom, and every value here is for that structure, which DFT didn't relax. The potential has no electric fields, so a polar insulator's LO–TO splitting is missing, and the top of its spectrum may be too low.", "Dispersion: the lowest and highest modes' frequencies in cm⁻¹ along three lines from Γ, in the reciprocal axes of the conventional cell, up to the wave that doubles the primitive cell. A point with * is interpolated."], "structure": {"cell": {"a": 12.01}, "sites": [["Y", "24c", 0.125, 0, 0.25], ["Al", "16a", 0, 0, 0], ["Al", "24d", 0.375, 0, 0.25], ["O", "96h", 0.0307, 0.0504, 0.6489]], "relaxed_in": "r²SCAN", "starting_structure": "a measured one from the Crystallography Open Database"}, "values": {"has_no_imaginary_phonon_by_a_learned_potential": true, "lowest_optical_phonon_at_Γ_(negative_if_imaginary)_by_a_learned_potential_in_cm⁻¹": 120, "highest_phonon_at_Γ_without_the_LO_shift_by_a_learned_potential_in_cm⁻¹": 852, "lowest_phonon_among_the_waves_that_double_the_cell_(negative_if_imaginary)_by_a_learned_potential_in_cm⁻¹": 115, "most_imaginary_phonon_(negative_or_0_if_there_is_none)_by_a_learned_potential_in_cm⁻¹": 0, "top_of_the_phonon_spectrum_by_a_learned_potential_in_cm⁻¹": 855, "mean_phonon_frequency_by_a_learned_potential_in_cm⁻¹": 427, "ratio_of_the_lowest_phonon_gap's_upper_edge_to_its_lower_(1_if_there_is_no_gap)_by_a_learned_potential": 1.07, "zero-point_energy_by_a_learned_potential_in_meV_per_atom": 79.5, "vibrational_entropy_at_298_K_by_a_learned_potential_in_J/(K·mol_of_atoms)": 14.5, "harmonic_heat_capacity_at_298_K_by_a_learned_potential_in_J/(K·mol_of_atoms)": 17.5}, "notes_on_the_results": {"notes": ["Stability: no mode is imaginary at the wavevectors that were calculated, and the interpolation finds none between them, though it can miss a weak instability to a uniform strain.", "At Γ the optical modes are at 120 (×3), 134 (×3), 139 (×3), 142 (×3), 147 (×3), 158 (×3), 161 (×2), 165, 172, 175 (×3), 183 (×3), 211 (×3), 214 (×2), 215 (×3), 217 (×3), 220 (×3), 237 (×3), 256 (×3), 256 (×2), 256 (×3), 257, 274 (×3), 278 (×3), 287 (×3), 288 (×3), 297 (×3), 309 (×3), 309 (×2), 316, 322 (×3), 327 (×3), 335, 336 (×2), 336 (×2), 349 (×3), 361 (×2), 361 (×3), 364 (×3), 365 (×3), 368, 370 (×3), 380 (×3), 382 (×3), 385 (×3), 391, 393 (×2), 393, 398 (×3), 406 (×3), 415, 424 (×3), 425 (×3), 427 (×2), 430 (×3), 437 (×2), 438, 444 (×3), 444 (×3), 457, 459 (×3), 462 (×3), 464 (×3), 500 (×3), 504 (×3), 507, 510 (×2), 516 (×2), 522 (×3), 525 (×2), 530 (×3), 551, 552 (×3), 559 (×3), 569 (×3), 588 (×3), 603 (×2), 630, 676 (×3), 687 (×3), 688 (×3), 692 (×3), 708 (×2), 712 (×3), 716 (×3), 718 (×3), 741 (×3), 742 (×2), 748 (×2), 748 (×2), 751, 774 (×3), 777 (×3), 777 (×3), 780, 829, 841 (×3) and 852 cm⁻¹. The whole spectrum's top is 855 cm⁻¹.", "On the zone's boundary, where a wave doubles the cell, the lowest mode at each point is 115 cm⁻¹ at H. The softest has 64% of its kinetic energy on Y, 21% on O and 16% on Al. Y moves furthest.", "Branches, with each element's share of their kinetic energy: 192 from 0 to 630 cm⁻¹ (57% O, 24% Al, 19% Y); 48 from 675 to 855 cm⁻¹ (72% O, 28% Al). The gap between them is 45 cm⁻¹ wide, and the frequency of its upper edge is 1.07 times that of its lower edge.", "The mean frequency is 427 cm⁻¹. By element it is 194 for Y, 446 for Al and 478 for O. At 298 K the root-mean-square displacement along one axis is 0.059 Å for Y, 0.058 Å for Al and 0.067 Å for O.", "The zero-point energy is 79.5 meV per atom, and the vibrational free energy, with it, is 62 meV per atom at 298 K, −8 at 600 K and −153 at 1000 K. At 298 K the entropy is 14.5 and the heat capacity at constant volume 17.5 J/(K·mol of atoms), which is 70% of 3R. These leave out anharmonicity, thermal expansion and any part of the electrons or spins.", "Along (ζ, 0, 0), ζ = 0: 0 (×3), 120 (×3), 134 (×3), 139 (×3), 142 (×3), 147 (×3), 158 (×3), 161 (×2), 165, 172, 175 (×3), 183 (×3), 211 (×3), 214 (×2), 215 (×3), …, 777 (×3), 780, 829, 841 (×3), 852; ζ = 1/2*: 66 (×2), 107, 117, 121 (×2), 124, 125 (×2), 130, 131, 137 (×2), 143 (×2), 146, 148 (×2), 150, 157, 160 (×2), …, 796, 840 (×2), 840, 844, 848; ζ = 1: 115 (×6), 115 (×2), 117 (×4), 149 (×6), 153 (×4), 182 (×4), 185 (×6), 206 (×2), 212 (×6), 224 (×6), 244 (×2), 260 (×4), 268 (×6), 272 (×2), 283 (×6), …, 756 (×2), 758 (×6), 787 (×6), 800 (×2), 841 (×6).", "Along (ζ, ζ, 0), ζ = 0: as above; ζ = 1/4*: 48, 51, 77, 116, 118, 124, 128, 129, 132, 133, 136, 140, 140, 142, 143, …, 795, 837 (×2), 840, 842, 847; ζ = 1/2*: 90 (×2), 93 (×2), 125 (×2), 126 (×2), 134 (×2), 136 (×2), 140 (×2), 143 (×2), 150 (×2), 156 (×2), 158 (×2), 168 (×2), 174 (×2), 182 (×2), 191 (×2), …, 793 (×2), 795 (×2), 818 (×2), 841 (×2), 844 (×2).", "Along (ζ, ζ, ζ), ζ = 0: as above; ζ = 1/2*: 104 (×4), 115 (×4), 140 (×4), 141 (×4), 149 (×4), 172 (×4), 177 (×4), 186 (×4), 202 (×4), 208 (×4), 219 (×4), 232 (×4), 250 (×4), 252 (×4), 264 (×4), …, 755 (×4), 756 (×4), 775 (×4), 821 (×4), 836 (×4); ζ = 1: 115 (×6), 115 (×2), 117 (×4), 149 (×6), 153 (×4), 182 (×4), 185 (×6), 206 (×2), 212 (×6), 224 (×6), 244 (×2), 260 (×4), 268 (×6), 272 (×2), 283 (×6), …, 756 (×2), 758 (×6), 787 (×6), 800 (×2), 841 (×6)."]}, "run_times": {"this_calculation": ["The learned potential PET-MAD, relaxation, and finite-displacement phonons in a supercell (160 atoms, 480 displacements): 2.1 min on 16 vCPUs (AMD EPYC).", "phonopy, phonon spectrum and thermal properties from given force constants (80 atoms): 3 s on 4 vCPUs (Intel Xeon).", "phonopy, phonon dispersion from given force constants (80 atoms): 2 s on 4 vCPUs (Intel Xeon).", "Together these used 34 vCPU-minutes."]}}